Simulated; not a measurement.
{"formula": "CaNiNpO6", "space_group": "C2/c", "property": "Mössbauer parameters", "of": {"nucleus": "237Np"}, "method": {"name": "r²SCAN", "program": "dft", "known_error": "In our tests its isomer shifts missed 6 measured ones by 6 mm/s on average, of a range of 92."}, "notes": ["The parameters are for atoms at rest. They are calculated with harder PAW data than usual. Velocities are for the γ ray of 59.54 keV. They are calculated without the U, on the structure and in the magnetic order that r²SCAN+U gave. The coupling is eQVzz, for the ground level's tabulated quadrupole moment Q of +3886 mb (Stone, IAEA, INDC(NDS)-0833, 2021).", "The isomer shift is against NpAl₂, from the density at the nucleus by a straight line that is fitted to the measured shifts of 6 sites. So few sites, of which only one is in a metal, make the known error itself unsure. The one of Np(VI) was missed by 16 mm/s when it was left out of the fit. We haven't compared this nucleus's calculated couplings with measured ones.", "Spin–orbit coupling is left out, which can move the gradients at and beside Np. In our tests it moved some heavy elements' by next to nothing, and Bi's in Bi₂Se₃ by over half.", "The gradients are those of the magnetic state, whose order, uneven filling of the orbitals or slight distortion can give a site a gradient or an asymmetry that the structure's symmetry forbids.", "The remaining notes are on the crystal's structure and ground state.", "In our tests on oxides, the gap in r²SCAN with a U missed measured ones by 0.5 eV on average, and was about as often too wide as too narrow.", "With spin–orbit coupling a gap in r²SCAN+U is usually too narrow, so it needn't be nearer the real one than the gap without.", "r²SCAN+U can choose the wrong magnetic order, or give one to a crystal that really has none."], "caution": "The crystal's structure or ground state is in some doubt; see the notes after the results.", "structure": {"cell": {"a": 5.329, "b": 8.784, "c": 10.132, "beta": 91.93}, "sites": [["Ca", "4a", 0, 0, 0], ["Ni", "4e", 0, 0.3247, 0.25], ["Np", "4e", 0, 0.6617, 0.25], ["O", "8f", 0.1337, 0.4856, 0.3575], ["O", "8f", 0.1692, 0.1762, 0.3523], ["O", "8f", 0.1695, 0.1864, 0.8615]], "relaxed_in": "r²SCAN+U (U = 2.4 eV on Ni and 1 eV on Np)", "starting_structure": "a calculated one from the Alexandria database"}, "values": {"sites": {"Np": {"isomer_shift_mm_per_s": -82, "quadrupole_coupling_mm_per_s": null}}}, "ground_state": {"method": "r²SCAN+U", "program": "dft", "energy_above_hull_meV_per_atom": 136, "magnetic_order": "antiferromagnetic"}, "notes_on_the_results": {"notes": ["At Np the calculation gives a quadrupole coupling eQVzz of −65.32 mm/s, from Vzz = −33.4 at 74° to its shortest bond (to O) and η = 0.94, with Vzz in 10²¹ V/m².", "No quadrupole coupling is given as a value, since the f shell may be partly filled, and this calculation can't be relied on for which of its orbitals are filled.", "No hyperfine field is given, since at Np it usually comes mostly from the 5f electrons' orbital moment, which needs spin–orbit coupling.", "The remaining notes are on the crystal's structure and ground state.", "The crystal's relaxation began in space group P-31c with 18 atoms in the primitive cell, and didn't keep that symmetry.", "Against the structure on which the magnetic orders were first compared, the lowest one's relaxation strains the crystal by up to 3.4% and shifts atoms by up to 0.11 Å.", "The electrons with a U may settle in several states, and this is the lowest that a search found in this cell.", "The ground state's band edges weren't searched for again with spin–orbit coupling, so its gap with that may be too wide."]}, "run_times": {"this_property": ["r²SCAN single point, 2 runs (36 atoms, spin-polarised): 50 s (24 k-points) and 4.7 min (96 k-points) on 16 vCPUs (Intel Xeon).", "r²SCAN single point with electric field gradients (36 atoms, 96 k-points, spin-polarised, 800 eV cutoff): 9.2 min on 16 vCPUs (Intel Xeon).", "Together these used 3.9 vCPU-hours."]}}